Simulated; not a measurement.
{"formula": "CaSnO2S", "space_group": "P4mm", "property": "surface energy and band edges", "of": {"face": "(2 0 1)", "terminations": ["Ca, with 2 O at 0.45 Å beneath it as cut", "S, with Sn at 0.74 Å beneath it as cut"]}, "method": {"name": "r²SCAN on a slab", "program": "dft"}, "notes": ["The cut breaks 8.5 Ca–S (3.00 Å), 4.3 Ca–O (2.38 Å) and 4.3 Sn–O (2.06 Å) bonds per nm², for the two new faces together.", "The slab's two sides differ, so its energy and stress are their means, and any pair of numbers is in the order of the terminations.", "The slab is bare and stoichiometric. A learned potential (PET-OMat) chose its cut.", "The values leave out spin–orbit coupling.", "The remaining notes are on the crystal's structure and ground state.", "The gap in r²SCAN is typically 20 to 30% too narrow, by our tests."], "caution": "Some of these results are doubtful; see the notes after them.", "structure": {"cell": {"a": 3.842, "c": 5.791}, "sites": [["Ca", "1a", 0, 0, 0], ["Sn", "1b", 0.5, 0.5, 0.3708], ["O", "2c", 0.5, 0, 0.2438], ["S", "1b", 0.5, 0.5, 0.7784]], "relaxed_in": "r²SCAN", "starting_structure": "a calculated one from the Open Quantum Materials Database", "slab": {"atoms": 45, "thickness_A": 16.4, "surface_cell": {"a": 3.84, "b": 12.2, "gamma": 90.0}}}, "values": {"mean_surface_energy_J_per_m2": null, "ionisation_energy_eV": null, "electron_affinity_eV": null}, "ground_state": {"method": "r²SCAN", "program": "dft", "energy_above_hull_meV_per_atom": 22, "magnetic_order": "none"}, "notes_on_the_results": {"notes": ["Those differ slightly, which adds to the error of any difference between the runs, and can by itself fail a check.", "As cut, the slab seems to have an electric field inside, from a polar cut or from charge that passes between its sides, and it wasn't relaxed. Another termination of this face needn't have one. Such a field tilts a slab's levels, and makes its energy depend on its thickness. So its figures are unreliable, and none is given as a value."], "on_the_method": {"known_error": "None applies, since it gives no value."}}, "run_times": {"this_property": ["The learned potential PET-OMat, first guess at the structure, which DFT may not use (5 atoms): 11 s on 4 vCPUs (AMD EPYC).", "The learned potential PET-OMat, screening and relaxations of candidate slabs, 5 runs (at most 128 atoms): from 44 s (1 face) to 3.9 min (12 faces) on 16 vCPUs, summing to 7.8 min.", "r²SCAN single point, 17 runs: from 9 s (10 atoms, 1,200 k-points) to 2.0 min (45 atoms, 75 k-points, cell with vacuum) on 16 vCPUs, summing to 13 min.", "r²SCAN single point, 13 runs: from 8 s (10 atoms, 80 k-points) to 2.1 min (40 atoms, 16 k-points, cell with vacuum) on 4 vCPUs (Intel Xeon), summing to 8.3 min.", "r²SCAN relaxation in a fixed cell, 6 runs (cell with vacuum): from 14 s (20 atoms, 15 k-points, 6 steps) to 67 s (60 atoms, 12 k-points, 7 steps) on 16 vCPUs, summing to 3.4 min.", "r²SCAN single point with band energies, 3 runs (cell with vacuum): from 35 s (30 atoms, 40 k-points, bands at 33 k-points) to 3.4 min (80 atoms, 8 k-points, bands at 18 k-points) on 16 vCPUs, summing to 4.9 min.", "r²SCAN single point with band energies, 2 runs (5 atoms, bands at 1 k-point): 10 s (108 k-points) and 12 s (245 k-points) on 4 vCPUs (Intel Xeon).", "HSE06 single point with band energies (5 atoms, 245 k-points, bands at 3 k-points): 10 s on 16 vCPUs (AMD EPYC).", "HSE06 single point, 3 runs (cell with vacuum): from 54 s (20 atoms, 15 k-points) to 5.2 min (60 atoms, 6 k-points) on 16 vCPUs (Intel Xeon), summing to 8.7 min.", "r²SCAN single point (40 atoms, 16 k-points, cell with vacuum): 3.2 min on 4 vCPUs (Intel Xeon).", "r²SCAN single point (40 atoms, 100 k-points, cell with vacuum): 54 s on 16 vCPUs (AMD EPYC).", "Together these used 11 vCPU-hours.", "These runs were for 8 cuts of its faces together."]}}